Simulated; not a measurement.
{"formula": "Ag2PbPuCl8", "space_group": "P-1", "property": "magnetic ground state among collinear orders", "method": {"name": "r²SCAN+rVV10", "program": "dft", "known_error": "On compounds of Ce, Yb and the actinides in our tests, it told rightly whether a magnet has a net moment or is an antiferromagnet in 29 of 41, and gave moments to 30 of 43 that have no magnetic order."}, "notes": ["The moments are spins alone, and a site's is that within a sphere whose radius is about 0.4 of its atom's shortest bond.", "A label such as Cl3 counts that element's sites, in the structure's order.", "The values with spin–orbit coupling rest on a further run, with no atom moved and the spins started along c. All the others leave it out. A small change in an actinide's spin doesn't show that the coupling matters little.", "A partly filled 5f shell has several states in r²SCAN, and a calculation can end in one that is up to 0.1 eV per atom above the lowest, with another gap and another ranking of the magnetic orders.", "The moments on plutonium are the spins alone, without the orbital moment, which opposes the spin and is usually as large or larger. The real moments on plutonium, and their order, may be quite different, or they may vanish. With five 5f electrons plutonium's real moment is about 1 μB at most, and with six it is zero, so a larger spin here doesn't mean a larger real moment.", "r²SCAN puts the filled 5f levels of plutonium too high and the empty ones too low, so the real gap may be much wider than r²SCAN's, as it was by 1.5 to 2 eV in our tests of three dioxides.", "The ground state's two gaps alone don't show whether spin–orbit coupling has inverted the bands."], "caution": "Some of these results are doubtful; see the notes after them.", "structure": {"cell": {"a": 6.128, "b": 6.37, "c": 8.377, "alpha": 89.85, "beta": 90.11, "gamma": 91.7}, "sites": [["Ag", "2i", 0.4923, 0.4964, 0.7557], ["Pb", "1a", 0, 0, 0], ["Pu", "1b", 0, 0, 0.5], ["Cl", "2i", 0.2359, 0.8372, 0.2729], ["Cl", "2i", 0.2435, 0.8461, 0.7284], ["Cl", "2i", 0.2616, 0.3331, 0.5029], ["Cl", "2i", 0.266, 0.3603, 0.0058]], "relaxed_in": "r²SCAN+rVV10", "starting_structure": "a calculated one from the Alexandria database"}, "values": {"magnetic_order": "ferromagnetic", "kind_of_order_is_decided_in_this_method": false, "net_moment_μB_per_formula_unit": 4.0, "magnetisation_T": 0.14, "site_moments_μB": {"Ag": -0.05, "Pu": 4.03, "Cl3": -0.04}, "with_spin_orbit": {"sizes_of_spin_moments_μB": {"Pu": 3.81}, "net_spin_moment_μB_per_formula_unit": 3.85}, "without_it_on_the_same_k_points": {"sizes_of_spin_moments_μB": {"Pu": 4.03}, "net_spin_moment_μB_per_formula_unit": 4.0}, "list_of_orders": [{"order": "parallel spins", "energy_meV_per_magnetic_atom": 0}, {"order": "spins opposed in none of the Pu–Pu pairs at 6.13 Å, none at 6.37 Å and all at 8.38 Å", "energy_meV_per_magnetic_atom": 0.1}, {"order": "spins opposed in all of the Pu–Pu pairs at 6.13 Å, none at 6.37 Å and all at 8.38 Å", "energy_meV_per_magnetic_atom": 1.1}, {"order": "spins opposed in all of the Pu–Pu pairs at 6.13 Å, all at 6.37 Å and none at 8.38 Å", "energy_meV_per_magnetic_atom": 1.1}]}, "ground_state": {"method": "r²SCAN+rVV10", "program": "dft", "energy_above_hull_meV_per_atom": 47}, "notes_on_the_results": {"notes": ["By their coarse meshes of k-points, the list's energies can be several meV off.", "The magnetic order is undecided, since the lowest states are too close to rank with confidence. One of them has opposed spins and no net moment, and the values are for another.", "This is the lowest state found from 12 collinear starts. The list's distances and energies, per Pu, are from rougher runs with fewer k-points, on the structure relaxed from parallel spins. With the two compared states relaxed and with the full k-points, the best other state lies 0.4 meV per Pu higher. The list leaves out further states, from +1.2 up."]}}